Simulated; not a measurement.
{"formula": "CaAlSiN3", "space_group": "Cc", "property": "relaxed structure and ground state", "method": {"name": "OFR2", "program": "VASP 6.6.1", "in_general": "The crystal is relaxed with density functional theory in VASP, a plane-wave PAW code, using OFR2, a meta-GGA functional that takes the density's Laplacian in place of the orbitals' kinetic energy, with spin. DFT starts from a learned potential's guess (PET-MAD or PET-OMat) where that lies near the starting structure, and from the starting structure too where the guess goes far. A few collinear magnetic orders are tried wherever a moment survives, and the relaxation keeps the starting symmetry unless such an order lowers it. All this is at 0 K, for perfectly ordered crystals, without zero-point energy, spin–orbit coupling, a Hubbard U or long-range dispersion forces. VASP gives the energies, forces and stresses, and our own optimiser moves the atoms and the cell, with the stress corrected for the finite cutoff. In our tests 14 of 17 magnets with up to four atoms gave a result, for 4 to 38 core-hours each, and most larger ones hadn't after three hours on 16 CPUs. Its stress missed its energy's slope by enough to move the volumes of elemental H, Mn and Fe by 4 to 5%, and its forces on Zr were noisy by up to 0.08 eV/Å. Two elements that it doesn't take here converged in it to energies that seem too low by over 0.1 eV per atom, and a compound could do the same.", "caveats": ["In our tests this functional took one or more elements, which it isn't run on, to energies that seem too low by over 0.1 eV per atom. A compound could do the same.", "Al and Si are usually mixed on one site. Here they are ordered, in Cc."]}, "structure": {"cell": {"a": 9.861, "b": 5.654, "c": 5.04, "beta": 90.14}, "sites": [["Ca", "4a", 0, 0.1869, 0], ["Al", "4a", 0.1761, 0.34, 0.467], ["Si", "4a", 0.3284, 0.1578, 0.9718], ["N", "4a", -0.0049, 0.2479, 0.5095], ["N", "4a", 0.2144, 0.3595, 0.1025], ["N", "4a", 0.2938, 0.1169, 0.6282]], "relaxed_in": "OFR2", "starting_structure": "a guess, made by putting its elements into the structure of NaSi2N3 from the Materials Project", "before_relaxation": {"space_group": "Cc", "cell": {"a": 9.791, "b": 5.683, "c": 5.047, "beta": 90}, "sites": [["Ca", "4a", 0, 0.1641, 0], ["Al", "4a", 0.1707, 0.3461, 0.4715], ["Si", "4a", 0.3293, 0.1539, 0.9715], ["N", "4a", 0, 0.2733, 0.5141], ["N", "4a", 0.2191, 0.3747, 0.124], ["N", "4a", 0.2809, 0.1253, 0.624]]}}, "values": {"volume_Å3_per_atom": 11.71, "density_g_per_cm3": 3.24, "formation_energy_eV_per_atom": -1.402, "band_gap_eV": 3.51, "least_direct_gap_eV": 3.55, "magnetic_order": "none"}, "notes_on_the_results": {"notes": ["Relaxed CaAlSiN₃: space group Cc, 12 atoms in the primitive cell, 11.71 Å³ per atom, 3.24 g/cm³", "Neighbours: Ca has 5 N at 2.38 to 2.59 Å [1 more N at 3.20 Å]. Al has 4 N (2 at 1.87, 1 at 1.88 and 1 at 1.90 Å) [AlN₄ tetrahedron, angles 105 to 114°]. Si has 4 N at 1.73 to 1.78 Å [SiN₄ tetrahedron, angles 106 to 114°]. N1 has 1 Si at 1.74 Å, 1 Al at 1.87 Å (Si–N–Al 143°) and 3 Ca (1 at 2.46, 1 at 2.50 and 1 at 2.59 Å). N2 has 1 Si at 1.73 Å, 2 Al at 1.87 and 1.88 Å and 1 Ca at 2.38 Å. N3 has 2 Si at 1.77 and 1.78 Å, 1 Al at 1.90 Å and 1 Ca at 2.41 Å. The shortest Ca–Al distance is 3.05 Å, Ca–Si 3.05 Å, Si–Si 3.09 Å, Al–Si 3.09 Å, Al–Al 3.10 Å and Ca–Ca 3.29 Å.", "Formation energy: −1.402 eV per atom, from fcc Ca (space group Fm-3m), fcc Al (space group Fm-3m), Si (space group Fd-3m) and N₂ molecules.", "Magnetism: no moments survive from a start with parallel spins.", "Band gap (OFR2): 3.51 eV, indirect, from a point near k = (0.01, 0, 0.17) to Γ. At their nearest, the two edges' k-points lie 0.21 Å⁻¹ apart. The least direct gap is 3.55 eV, at Γ. Here k is in the reciprocal axes of the conventional cell."]}, "run_times": {"this_calculation": ["The learned potential PET-MAD, first guess at the structure, which DFT may not use (12 atoms): 11 s on 4 vCPUs (AMD EPYC).", "VASP, OFR2 single point (12 atoms, 36 k-points, spin-polarised, light settings): 2.0 min on 4 vCPUs (AMD EPYC).", "VASP, OFR2 single point (12 atoms, 144 k-points): 1.8 min on 16 vCPUs (AMD EPYC).", "The learned potential PET-OMat, finite-difference Hessian to precondition DFT's relaxation (12 atoms): 15 s on 4 vCPUs (AMD EPYC).", "VASP, OFR2 relaxation (12 atoms, 36 k-points, 3 steps): 2.3 min on 16 vCPUs (AMD EPYC).", "VASP, OFR2 single point with band energies (12 atoms, 72 k-points, bands at 137 k-points): 2.6 min on 16 vCPUs (Intel Xeon).", "Together these used 1.9 vCPU-hours."]}}